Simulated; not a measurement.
{"formula": "LaMnRuAs2", "space_group": "I-4m2", "property": "relaxed structure and formation energy", "method": {"name": "r²SCAN", "program": "dft", "known_error": "On magnetic metals in our tests, it missed measured formation enthalpies by 0.08 eV per atom and volumes by 2% on average. Its competing phases and elements may have used any of our builds. Put on one zero, their energies agreed within 0.13 meV per atom in nine of ten, but about one magnetic run in fifty ended in another state."}, "notes": ["A learned potential took the relaxation's first steps, and DFT finished it. No distortion of lower symmetry was looked for, except any that an order of spins or orbitals brings, so the crystal may be unstable against one.", "The hull is built from a list of measured and predicted phases of these elements, in the same method. Most of those were relaxed by a learned potential and then loosely by DFT, which in a few left the potential's cell as it was.", "In our tests the cohesive energies of 22 transition metals missed by 0.4 eV per atom on average, and a compound carries its elements' errors in proportion.", "The states at the Fermi level are averaged over about 0.1 eV.", "Our list of phases has no other structure of this formula, so none was compared.", "r²SCAN can give a metal moments that are too large, or that the real one lacks, and can choose the wrong order."], "caution": "Some of these results are doubtful; see the notes after them.", "structure": {"cell": {"a": 3.991, "c": 12.181}, "sites": [["La", "2a", 0, 0, 0], ["Mn", "2c", 0, 0.5, 0.25], ["Ru", "2d", 0, 0.5, 0.75], ["As", "4e", 0, 0, 0.3707]], "relaxed_in": "r²SCAN", "before_relaxation": {"source": "a calculated one from the Alexandria database", "space_group": "I-4m2", "cell": {"a": 3.98, "c": 12.136}, "sites": [["La", "2a", 0, 0, 0], ["Mn", "2c", 0, 0.5, 0.25], ["Ru", "2d", 0, 0.5, 0.75], ["As", "4e", 0, 0, 0.3696]]}}, "values": {"formation_energy_eV_per_atom": -0.865, "energy_above_hull_meV_per_atom": 102, "cohesive_energy_eV_per_atom": 4.7, "band_gap_eV": 0.0, "states_at_fermi_level_per_eV_per_atom": 0.45, "unenhanced_sommerfeld_coefficient_mJ_per_K2_per_mol_of_atoms": 1.06, "density_g_per_cm3": 7.61, "volume_Å3_per_atom": 19.4, "magnetic_order": "antiferromagnetic", "kind_of_order_is_decided_in_this_method": true, "net_moment_μB_per_formula_unit": 0.0, "dimensions_of_bonding": 3, "is_polar": false, "nearest_neighbours_Å": {"Mn–As": 2.48, "Ru–As": 2.48, "La–As": 3.23}, "neighbours": {"La": "8 As at 3.23 Å, 4 Mn at 3.64 Å, 4 Ru at 3.64 Å and 4 La at 3.99 Å [distorted LaAs₈ cube]", "Mn": "4 As at 2.48 Å, 4 Ru at 2.82 Å and 4 La at 3.64 Å [MnAs₄ tetrahedron]", "Ru": "4 As at 2.48 Å, 4 Mn at 2.82 Å and 4 La at 3.64 Å [RuAs₄ tetrahedron]", "As": "2 Mn at 2.48 Å, 2 Ru at 2.48 Å and 4 La at 3.23 Å"}, "shortest_distances_of_other_pairs_Å": {"Mn–Mn": 3.99, "Ru–Ru": 3.99}, "lowest_mixture_of_other_formulas": [{"formula": "MnRuAs", "space_group": "P-62m", "share_of_atoms": 0.6, "formation_energy_eV_per_atom": -0.387, "structure_is_from": "the Materials Project"}, {"formula": "LaAs", "space_group": "Fm-3m", "share_of_atoms": 0.4, "formation_energy_eV_per_atom": -1.838, "structure_is_from": "the Materials Project"}], "energy_above_that_mixture_meV_per_atom": 102}, "notes_on_the_results": {"notes": ["Through its 8 As, La shares faces with 4 La, edges with 4 La, 4 Mn and 4 Ru, and corners with 8 Mn and 8 Ru. Through its 4 As, Mn shares edges with 4 La and 4 Ru, and corners with 8 La and 4 Mn (Mn–As–Mn 107°). Through its 4 As, Ru shares edges with 4 La and 4 Mn, and corners with 8 La and 4 Ru (Ru–As–Ru 107°).", "The formation energy is relative to double hcp La, antiferromagnetic δ-Mn (lower in r²SCAN than its usual form), hcp Ru and black As (not its usual form).", "In its magnetic order, a distortion strains the crystal by up to 0.3% and shifts atoms by up to 0.01 Å, which is averaged out in the structure that is given."]}, "run_times": {"relaxation_and_ground_state": ["The learned potential PET-OMat, first guess at the structure, which DFT may not use (5 atoms): 7 s on 4 vCPUs (Intel Xeon).", "r²SCAN single point, 6 runs (spin-polarised): from 7 s (5 atoms, 100 k-points) to 34 s (10 atoms, 256 k-points, light settings) on 4 vCPUs (AMD EPYC), summing to 2.2 min.", "r²SCAN single point, 3 runs (10 atoms, spin-polarised): from 16 s (288 k-points, light settings) to 29 s (480 k-points) on 16 vCPUs (AMD EPYC), summing to 67 s.", "r²SCAN relaxation (5 atoms, 400 k-points, spin-polarised, 5 steps): 15 s on 4 vCPUs (AMD EPYC).", "r²SCAN relaxation (10 atoms, 225 k-points, spin-polarised, 5 steps): 38 s on 16 vCPUs (AMD EPYC).", "r²SCAN single point with band energies (10 atoms, 480 k-points, bands at 314 k-points, spin-polarised): 65 s on 16 vCPUs (AMD EPYC).", "Together these used 55 vCPU-minutes."]}}